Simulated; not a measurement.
{"formula": "CaNi4Sn2", "space_group": "I4/mcm", "property": "electric field gradients and quadrupole couplings", "method": {"name": "r²SCAN", "program": "our DFT code", "known_error": "In our tests on 74 crystals, 83 quadrupole couplings of various elements lay typically 10% from the measured ones, and within 25% four times in five, though small ones can be far off."}, "notes": ["The gradients are for atoms at rest. Vzz is the tensor's principal value of largest size. A coupling is the size of eQVzz/h, for the isotope's tabulated quadrupole moment Q (Stone, IAEA, INDC(NDS)-0833, 2021).", "Spin–orbit coupling is left out, which can move the gradients at and beside Sn. In our tests it moved some heavy elements' by next to nothing, and Bi's in Bi₂Se₃ by over half.", "The gradient at Ni is less sure than the known error says. In our repeats of gradients over 0.3 × 10²¹ V/m² that passed our other checks, our DFT code's and VASP's sizes differed by over a quarter at 17 of 48 sites of Ni and 12 of 44 of Ir, against 4% of all others."], "caution": "Some of these results are doubtful; see the notes after them.", "structure": {"cell": {"a": 7.652, "c": 7.774}, "sites": [["Ca", "4a", 0, 0, 0.25], ["Ni", "16l", 0.1388, 0.6388, 0.1645], ["Sn", "8h", 0.341, 0.841, 0]], "relaxed_in": "r²SCAN", "starting_structure": "a calculated one from the Materials Project"}, "values": {"sites": {"Ca": {"Vzz_1e21_V_per_m2": 4.84, "asymmetry": 0.0, "Vzz_axis": "along c", "isotope": "43Ca", "quadrupole_coupling_size_MHz": 4.77, "highest_NQR_line_MHz": 1.02}, "Ni": {"Vzz_1e21_V_per_m2": -2.2, "asymmetry": 0.19, "isotope": "61Ni", "quadrupole_coupling_size_MHz": 8.62, "highest_NQR_line_MHz": 4.34}, "Sn": {"Vzz_1e21_V_per_m2": 12.0, "asymmetry": 0.56}}}, "ground_state": {"method": "r²SCAN", "program": "our DFT code", "energy_above_hull_meV_per_atom": 0, "magnetic_order": "none"}, "notes_on_the_results": {"notes": ["At Ni and Sn, a coarser mesh of k-points may change the gradient by up to a quarter, or by 0.04 × 10²¹ V/m² where it is small."]}, "run_times": {"this_property": ["Our DFT code, r²SCAN single point with electric field gradients (14 atoms, 864 k-points): 12 s on 16 vCPUs (AMD EPYC).", "Our DFT code, r²SCAN single point with electric field gradients (14 atoms, 8×8×8 k-mesh): 27 s on 4 vCPUs (AMD EPYC).", "Together these used 5.0 vCPU-minutes."]}}